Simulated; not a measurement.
{"formula": "La2Pt3SnSi4", "space_group": "P-4m2", "property": "orbital make-up of the electronic states", "method": {"name": "r²SCAN, with Löwdin's projections of the states", "program": "our DFT code", "known_error": "In our tests on 61 crystals, our DFT code and VASP agreed within 0.05 eV on a centre and 1 point on a share nine times in ten, but another choice of orbitals often changes a share by 10 to 60% of itself, and typically moves a centre by 0.1 eV, or by 0.3 for an early metal's d and 0.7 for a metal's p."}, "notes": ["Our DFT code projects the states on free atoms' orbitals, made orthogonal by Löwdin's method, and our own script averages over energy, so counts and shares are approximate.", "A shell's centre is the mean energy of the middle 80% of its filled states, over all its element's atoms, and its marks are the means around their 10% and 90% points. Its count includes its share of the bonds, so a formally empty shell has one too.", "Energies are from the Fermi level, and states are counted down to −12 eV, or −17 for La 5d, Sn 5s, Sn 5p and Si 3p. A shell may have gaps between its marks, so its centre is a mean and needn't be a level. Weight in a distant band can pull a mark far out, and the centre too.", "Densities of states are of both spins, and are converged to about 5%, except beside narrow peaks and in dips. Those at the Fermi level are averaged over about 0.1 eV, so beside a steep edge they take in its tail.", "The rest of the states lies in shells that aren't named, such as most elements' outer s, or in no orbital, as between the atoms. Most metals' empty p shells aren't projected on, so their neighbours' counts and shares take in part of that weight.", "The d shell of La is wide enough to take in part of the neighbours' states, so its weight in the filled states and at the Fermi level can be too high.", "The f shell of La is empty in the free atom, so its count is mixed in from other states, and its weight in the filled states and at the Fermi level depends much on the projection.", "These states are calculated without spin–orbit coupling, which would split Pt 5d and Sn 5p.", "The remaining notes are on the crystal's structure and ground state.", "r²SCAN puts grey tin, the reference for Sn, about 0.1 eV per atom too far below white tin, the metal (against the real difference in Mehl et al., arXiv:2010.07168). So a metal's formation energy can be about 0.1 eV too high for each Sn atom, as our fit to measured intermetallics also finds, with a wide scatter. That changes its energy above the hull only where elemental Sn is a competing phase."], "values": {"filled_shells": {"La 5d": {"electrons_per_atom": 2.3, "centre_eV": -3.04, "lower_mark_eV": -8.4, "upper_mark_eV": -0.6}, "La 4f": {"electrons_per_atom": 0.2, "centre_eV": -2.13, "lower_mark_eV": -6.0, "upper_mark_eV": -0.3}, "Pt 5d": {"electrons_per_atom": 8.9, "centre_eV": -4.32, "lower_mark_eV": -6.4, "upper_mark_eV": -2.2}, "Sn 5s": {"electrons_per_atom": 1.2, "centre_eV": -8.44, "lower_mark_eV": -11.3, "upper_mark_eV": -2.1}, "Sn 5p": {"electrons_per_atom": 2.5, "centre_eV": -4.72, "lower_mark_eV": -9.4, "upper_mark_eV": -1.4}, "Si 3p": {"electrons_per_atom": 2.7, "centre_eV": -3.97, "lower_mark_eV": -7.5, "upper_mark_eV": -1.0}}, "states_at_the_fermi_level_per_eV_per_atom": 0.25, "mean_states_per_eV_per_atom_in_ranges_from_the_fermi_level": {"−1.5 to 0 eV": 0.4, "−0.3 to 0 eV": 0.3, "0 to 0.3 eV": 0.26, "0 to 1.5 eV": 0.31}, "shares_at_the_fermi_level_percent": {"Si 3p": 30, "La 5d": 24, "Pt 5d": 16, "La 4f": 6, "Sn 5p": 5, "Sn 5s": 3, "the rest": 16}, "states_at_the_fermi_level_per_eV_per_atom_of_its_element": {"La 5d": 0.31, "La 4f": 0.07, "Pt 5d": 0.13, "Sn 5s": 0.078, "Sn 5p": 0.13, "Si 3p": 0.19}}, "structure": {"cell": {"a": 4.331, "c": 10.204}, "sites": [["La", "2g", 0, 0.5, 0.262], ["Pt", "1a", 0, 0, 0], ["Pt", "2g", 0, 0.5, 0.614], ["Sn", "1b", 0.5, 0.5, 0], ["Si", "1c", 0.5, 0.5, 0.5], ["Si", "1d", 0, 0, 0.5], ["Si", "2g", 0, 0.5, 0.8496]], "relaxed_in": "r²SCAN", "starting_structure": "a calculated one from the Alexandria database"}, "ground_state": {"method": "r²SCAN", "program": "our DFT code", "energy_above_hull_meV_per_atom": 52, "magnetic_order": "none"}, "notes_on_the_results": {"notes": ["Within 1.5 eV of the Fermi level the density of states, per eV and atom and averaged over about 0.1 eV, is highest (0.65) at the upper end of that range. Within 1.5 eV of the Fermi level it is lowest (0.15) at +0.80 eV."]}, "run_times": {"this_property": ["Our DFT code, r²SCAN single point with density of states (10 atoms, 256 k-points, 1,575-point k-mesh for the density of states): 26 s on 16 vCPUs (AMD EPYC)."]}}